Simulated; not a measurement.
{"formula": "Gd0.75Y0.25VO3", "space_group": "Pnma", "property": "random alloy", "of": {"alloy": "Gd1-xYxVO3", "x": 0.25}, "method": {"name": "r²SCAN+U (U = 1 eV on V) on a special quasirandom cell of 80 atoms, at 0 K and without the entropy of mixing; the gap is HSE06's without spin–orbit coupling, from that cell's highest filled level to its lowest empty one", "program": "The DFT code, and icet 4.0 for the arrangement", "known_error": "In our tests on seven magnetic oxides of Ti or V, HSE06's gap was 0.9 to 2.2 eV wider than the measured one."}, "notes": ["The gap is that of one small arrangement, whose outermost levels may lie on a few atoms, so it can differ in a larger cell.", "In our tests two codes' mixing energies differed by up to 1.3 meV per atom, which here would be 0.03 eV in the interaction parameter.", "r²SCAN+U can choose the wrong magnetic order for an end member, or give one to a crystal that really has none.", "The cell holds only 4 Y atoms, so it is a rough stand-in for a random alloy.", "The distances are means over each shared site's 8 nearest atoms."], "values": {"band_gap_eV": 2.36, "mixing_energy_meV_per_atom": 0.6, "interaction_parameter_eV_per_shared_site": 0.015, "formation_energy_eV_per_atom": -3.247, "net_spin_moment_μB_per_atom": 0.65, "mean_sizes_of_spin_moments_in_atomic_spheres_μB": {"Gd": 6.84, "V": 1.52}, "density_g_per_cm3": 6.92, "volume_Å3_per_atom": 11.47, "volume_above_vegards_law_percent": 0.0, "mean_nearest_neighbour_distances_Å": {"Gd–O": 2.45, "Y–O": 2.43}}, "structure": {"cell": {"a": 5.698, "b": 7.575, "c": 5.316}, "sites": [[{"Gd": 0.75, "Y": 0.25}, "4c", 0.0686, 0.25, 0.4817], ["V", "4a", 0, 0, 0], ["O", "4c", 0.4609, 0.25, 0.6078], ["O", "8d", 0.1911, 0.5541, 0.6979]], "relaxed_in": "r²SCAN+U", "starting_structure": "one between the relaxed GdVO3 and YVO3, both begun in the structure of GdVO3, which is a calculated one from the Materials Project"}, "ground_state": {"method": "r²SCAN+U", "program": "dft", "energy_above_hull_meV_per_atom": 1}, "notes_on_the_results": {"notes": ["The cell's spins were started in the ferrimagnetic order that was found for GdVO3, but any on Y as they lie in YVO3, with its ions' orbitals filled as in the end members. No other start was tried, so a lower state may exist, and a real alloy's spins may be disordered. The mixing energy is taken from each end member's own lowest state, which for YVO3 is ferromagnetic.", "Of its spins, 16 of the 16 on V ended against the net moment, and none had turned over.", "The structure is the supercell's average, in GdVO3's symmetry, and the atoms lie up to 0.04 Å from its sites. A learned potential took the relaxation's first steps, and DFT finished it.", "The formation energy is relative to ferromagnetic hcp Gd, hcp Y (ferromagnetic in r²SCAN, unlike the real metal; the moments lower that metal by about 40 meV per Y atom), V's fitted energy and O₂'s fitted energy.", "Another structure of this formula, one built by analogy with a form of Gd₃YFe₄O₁₂, in space group Pm, is level with the crystal, and has nearly the same volume."]}, "run_times": {"this_property": ["r²SCAN+U single point, 12 runs (20 atoms, spin-polarised): from 8 s (24 k-points, light settings) to 2.1 min (180 k-points) on 4 vCPUs, summing to 13 min.", "r²SCAN+U single point, 33 runs (spin-polarised, light settings): from 15 s to 1.8 min (both of those: 20 atoms, 90 k-points) on 16 vCPUs, summing to 22 min.", "r²SCAN+U search for the lowest filling of the orbitals, 4 runs (20 atoms, 18 k-points, spin-polarised, light settings): 36 s to 13 min each on 4 vCPUs, summing to 22 min.", "r²SCAN+U relaxation, 2 runs (20 atoms, spin-polarised): 80 s (36 k-points, 9 steps) and 5.1 min (180 k-points, 5 steps) on 4 vCPUs (Intel Xeon).", "r²SCAN+U relaxation (20 atoms, 90 k-points, spin-polarised, 4 steps): 23 s on 16 vCPUs (AMD EPYC).", "r²SCAN+U single point with band energies (20 atoms, 180 k-points, bands at 117 k-points, spin-polarised): 4 s on one H100 GPU.", "r²SCAN+U single point with band energies (20 atoms, 180 k-points, bands at 42 k-points, spin-polarised): 88 s on 4 vCPUs (Intel Xeon Platinum 8488C).", "The learned potential PET-OMat, first guess at the structure, which DFT may not use (20 atoms): 10 s on 4 vCPUs (AMD EPYC).", "r²SCAN+U single point, 10 runs (20 atoms): from 11 s (90 k-points, light settings) to 43 s (96 k-points, spin-polarised, light settings) on 4 vCPUs (AMD EPYC), summing to 4.8 min.", "r²SCAN+U single point, 24 runs (spin-polarised): from 16 s (20 atoms, 90 k-points, light settings) to 7.0 min (80 atoms, 48 k-points) on 16 vCPUs, summing to 27 min.", "r²SCAN+U relaxation, 4 runs (spin-polarised): from 24 s (20 atoms, 36 k-points, 8 steps) to 7.2 min (80 atoms, 3×3×3 k-mesh, 6 steps) on 16 vCPUs (AMD EPYC), summing to 9.0 min.", "r²SCAN+U single point with band energies, 5 runs (spin-polarised): from 17 s (20 atoms, 200 k-points, bands at 24 k-points) to 12 min (80 atoms, 48 k-points, bands at 60 k-points) on 16 vCPUs (AMD EPYC), summing to 35 min.", "The learned potential PET-OMat, relaxations of the shaken end members, with the choice of their supercell (80 atoms): 34 s on 4 vCPUs (AMD EPYC).", "icet and the learned potential PET-OMat, search for a special quasirandom structure, and its relaxation to start DFT from (80 atoms): 35 s on 4 vCPUs (AMD EPYC).", "HSE06 single point with band energies (80 atoms, 8 k-points, bands at 2 k-points, spin-polarised): 13 min on 32 vCPUs (AMD EPYC).", "Together these used 35 vCPU-hours and 4 s of an H100.", "Its runs, timed or not, include those on its pure end members."]}}